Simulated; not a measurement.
{"formula": "Cs2PbTa2O7", "space_group": "Imm2", "property": "refractive index and optical absorption", "method": {"name": "r²SCAN by independent particles, moved to HSE06's gap, without excitons, local fields, phonons or spin–orbit coupling", "program": "dft", "known_error": "In our tests on 54 crystals with direct gaps over 1.2 eV, it missed the refractive index measured below the gap by 3% on average, while Abbe numbers were about a quarter too high, and absorption near the edge was often only half the measured."}, "notes": ["If p, d or f levels of Pb form a band edge, spin–orbit coupling mixes them, which can brighten a weak or forbidden transition, though not one that parity forbids, and can shrink the spread between polarisations.", "The onsets share the error of HSE06's gap. In our tests on 35 oxides of early transition metals to which it gave over 4 eV, HSE06's gap was always wider than the measured one, mostly an edge of absorption, by 1.0 eV on average.", "Coordinates of k are in the reciprocal axes of the conventional cell.", "The remaining notes are on the crystal's structure and ground state.", "In a wide-gap oxide of Ti, V, Nb, Ta, Mo or W, the gap in r²SCAN is typically 0 to 15% below the measured edge of absorption, by our tests."], "caution": "Some of these results are doubtful; see the notes after them.", "structure": {"cell": {"a": 4.014, "b": 24.018, "c": 4.101}, "sites": [["Cs", "4d", 0, 0.1911, 0], ["Pb", "2a", 0, 0, 0.0716], ["Ta", "4d", 0, 0.4122, 0.0178], ["O", "2b", 0, 0.5, 0.9483], ["O", "4d", 0, 0.0805, 0.4734], ["O", "4d", 0, 0.3356, 0.9882], ["O", "4d", 0, 0.4174, 0.4805]], "relaxed_in": "r²SCAN", "starting_structure": "a guess, made by putting other elements into another crystal's structure, and relaxing or resizing it with learned potentials"}, "values": {"refractive_index_at_long_wavelengths": 2.07, "electronic_permittivity": 4.27, "refractive_index_at_589_nm": 2.11, "refractive_index_at_589_nm_by_polarisation": {"along a": 2.11, "along b": 2.14, "along c": 2.1}, "birefringence_at_long_wavelengths": 0.038, "birefringence_at_589_nm": 0.038, "abbe_number": 31, "onset_of_direct_absorption_at_1_per_μm_eV": 4.84, "onset_above_band_gap_eV": 0.74, "onset_of_direct_absorption_at_10_per_μm_eV": 5.6, "direct_absorption_at_589_nm_per_μm": 0, "efficiency_of_an_ideal_solar_cell_0.5_μm_thick_by_direct_absorption_percent": 0.0}, "ground_state": {"method": "r²SCAN", "program": "dft", "energy_above_hull_meV_per_atom": 18, "magnetic_order": "none"}, "notes_on_the_results": {"notes": ["Every transition is moved up by 0.90 eV, which makes the least direct gap 4.77 eV, as in HSE06. The band gap in HSE06 is 4.10 eV, and without phonons nothing is absorbed between the two.", "The transition across r²SCAN's least direct gap, at a point near k = (0.08, 0.83, 0.02), is weak: its Kane energy 2|p|²/m is 0.07 eV, as a mean over polarisations (0.01 along a, 0.00 along b and 0.21 along c). The first transition at that point whose mean Kane energy is 1 eV or more lies 0.65 eV higher.", "Some polarisation reaches 1 per μm at 4.80 eV, and at 5.40 eV all of them do, a spread of 0.60 eV. By axis, it is first reached at 4.81 eV along a, 5.40 eV along b and 4.80 eV along c. In between, the strongest absorption falls back to 1.3 per μm, at 4.92 eV.", "Up to 12 eV, the mean ε₂, smoothed by 0.1 eV, has peaks of 8.7 at 6.5 eV and 3.6 at 10.9 eV.", "Spin–orbit coupling, which is left out, narrows the least direct gap by 0.11 eV, and may move the onsets by as much."]}, "run_times": {"this_property": ["HSE06 single point with band energies (12 atoms, 25 k-points, bands at 7 k-points): 13 s on 16 vCPUs (AMD EPYC).", "r²SCAN single point with independent-particle optics (12 atoms, 96 k-points, 48-point k-mesh for the optics, 101 bands, k·p interpolation between the k-points): 57 s on 4 vCPUs (Intel Xeon).", "r²SCAN single point with independent-particle optics (12 atoms, 96 k-points, 1 k-point for the optics, 33 empty bands): 24 s on 4 vCPUs (Intel Xeon).", "Together these used 8.9 vCPU-minutes."]}}